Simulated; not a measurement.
{"formula": "Sc6CoSn2", "space_group": "P-62m", "property": "optical response and colour of a metal", "method": {"name": "r²SCAN", "program": "dft", "known_error": "In our tests on 21 metals, its reflectance near 633 nm missed the measured one by 4 percentage points in the median, but by 19 to 28 in copper, TiN and AuAl₂, and in an earlier test by 38 in VN."}, "notes": ["The spectrum is that of independent particles, without local fields or spin–orbit coupling. The free electrons' damping isn't calculated, but taken as 0.1 eV. The transitions between bands are smeared by 0.1 eV, and their lifetimes, which would smooth peaks and dips, are left out.", "A reflectance is a flat surface's at normal incidence, and the colour is that of its mirror reflection in daylight. They and ε are means over polarisations. The film is free-standing and has that mean ε, and the sunlight is AM1.5G. The sphere is far smaller than the wavelength, and a value for a range is a mean over photon energy. The dip is the lowest clear local minimum from 390 to 750 nm, and its place is only rough.", "These are the figures of the magnetic order that is given, and can change much with that order. The plasma energy and colour can be far off if the moments are false.", "The lowest plasmon is taken as the first energy at which ε₁ rises through zero with an ε₂ under 2, or under 5 if that zero is sharp. The strongest peak of energy loss can lie far higher. Over 8 eV ε₁ often grazes zero, so the plasmon can be many eV wide, and another zero could have counted. Its energy hasn't been tested against measurement.", "The remaining notes are on the crystal's structure and ground state.", "r²SCAN puts the magnetic metals Cr, Fe and Co too low in energy beside many of their compounds, so one that has been made can seem unstable, most of all where that element is among its competing phases.", "r²SCAN can give a metal moments that are too large, or that the real one lacks, and can choose the wrong order."], "values": {"unscreened_plasma_energy_of_free_electrons_eV": 2.85, "least_unscreened_plasma_energy_over_polarisations_eV": 1.63, "polarisation_of_plasmon_and_onset": "along c", "lowest_plasmon_eV": 14.24, "interband_onset_eV": null, "reflectance_percent": {"450 nm": 43, "550 nm": 45, "633 nm": 47, "650 nm": 48}, "permittivity_at_633_nm": {"ε1": 2.5, "ε2": 16}, "dip_in_reflectance": {"wavelength_nm": 410, "reflectance_percent": 41}, "interband_ε2": {"0.5 eV": 42, "0.75 eV": 33, "1 eV": 24, "1.25 eV": 18, "1.5 eV": 15, "2 eV": 15, "3 eV": 12, "5 eV": 8.6}, "colour_CIELAB": {"L*": 73, "a*": 1, "b*": 3, "C*": 3}, "sunlight_absorbed_by_an_opaque_piece_percent": 49, "daylight_through_a_10_nm_film_percent": 31, "width_of_hyperbolic_range_eV": 0.0, "absorption_of_a_small_sphere_in_water_um2_per_um3": {"400 to 700 nm": 16, "700 to 1350 nm": 6.6}, "mean_interband_ε2_from_800_to_2500_nm": 25}, "structure": {"cell": {"a": 7.951, "c": 3.608}, "sites": [["Sc", "3f", 0.3901, 0, 0], ["Sc", "3g", 0.764, 0, 0.5], ["Co", "1a", 0, 0, 0], ["Sn", "2d", "1/3", "2/3", 0.5]], "relaxed_in": "r²SCAN", "starting_structure": "a calculated one from the Alexandria database"}, "ground_state": {"method": "r²SCAN", "program": "dft", "energy_above_hull_meV_per_atom": 27, "magnetic_order": "ferromagnetic"}, "notes_on_the_results": {"notes": ["The free electrons' plasma energy is 2.85 eV (1.6 across c and 4.4 along c). The plasmon is given for light polarised along c, where the crystal conducts best. That polarisation's ε₁ first rises through zero at 1.63 eV, but with an ε₂ of 11 that is too damped to count as a plasmon. The lowest zero that is sharp, or has little loss, is the plasmon at 14.24 eV.", "For light polarised along c, the ε₂ of the transitions between bands is already over 1 at 0.3 eV, the lowest energy that is looked at, so no onset is given. A clear window, in which it stays under 1 just above the plasmon, is looked for only where the plasmon lies under 5 eV.", "The absorption of a small sphere of it in water has no strong, clear peak between 0.5 and 5 eV, but rises to 56 μm² per μm³ by 5 eV. The sphere's plasmon needs ε₁ near −3.5 and a small ε₂.", "From 0.3 eV, the lowest energy that is looked at, to 1.62 eV, ε₁ is negative for one polarisation and positive for another, and that is the widest of several such stretches. But to count as hyperbolic it has to be larger in size than ε₂ in both, and no such range is 0.05 eV wide. Within that stretch it comes nearest at 1.36 eV, where ε is 8.2 + 19i across c and −11 + 13i along c."]}, "run_times": {"this_property": ["r²SCAN single point with independent-particle optics (9 atoms, 672 k-points, 152 bands, k·p interpolation between the k-points, spin-polarised): 2.1 min on 16 vCPUs (AMD EPYC)."]}}